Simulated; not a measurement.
{"formula": "Eu2W3O12", "space_group": "C2/c", "property": "Mössbauer parameters", "of": {"nucleus": "151Eu"}, "method": {"name": "r²SCAN", "program": "dft", "known_error": "In our tests its isomer shifts missed 26 measured ones by 1.3 mm/s on average, of a range of 14."}, "notes": ["The parameters are for atoms at rest. Velocities are for the γ ray of 21.54 keV. The coupling is eQVzz, for the ground level's tabulated quadrupole moment Q of +903 mb (Stone, IAEA, INDC(NDS)-0833, 2021).", "The isomer shift is against EuF₃, from the density at the nucleus by a straight line that is fitted to the measured shifts of 26 sites. It spreads the shifts of Eu(II) about half as widely again as they are measured. For Eu(III) it has held only in oxides and a fluoride. Beside Cl and Br, r²SCAN left that ion partly divalent, and its shift 4 mm/s too low. We haven't compared this nucleus's calculated couplings with measured ones.", "Spin–orbit coupling is left out, which can move the gradients at and beside Eu and W. In our tests it moved some heavy elements' by next to nothing, and Bi's in Bi₂Se₃ by over half.", "The gradients are those of the magnetic state, whose order, uneven filling of the orbitals or slight distortion can give a site a gradient or an asymmetry that the structure's symmetry forbids.", "The line was fitted to shifts from −13.6 to +0.8 mm/s, so one outside that range may be further off.", "The remaining notes are on the crystal's structure and ground state.", "r²SCAN puts Eu's filled 4f levels too high, which narrows the gap of a compound of divalent Eu or closes it, and its volume can be 5% too small. It also binds trivalent Eu too weakly, by about 0.6 eV for each Eu atom beyond its usual error, in our test against measurement.", "Beside the open 4f shell of trivalent Ce, Eu or Yb, the gap in r²SCAN usually opens at the 4f levels, and was 4 to 8 times too narrow in our tests on five oxides.", "r²SCAN can choose the wrong magnetic order, or give one to a crystal that really has none."], "caution": "The crystal's structure or ground state is in some doubt; see the notes after the results.", "structure": {"cell": {"a": 7.68, "b": 11.411, "c": 11.499, "beta": 109.36}, "sites": [["Eu", "8f", 0.1642, 0.1234, 0.0926], ["W", "4e", 0, 0.8679, 0.25], ["W", "8f", 0.1458, 0.3926, 0.5542], ["O", "8f", 0.0552, 0.2833, 0.444], ["O", "8f", 0.0568, 0.4642, 0.9204], ["O", "8f", 0.1256, 0.2106, 0.8896], ["O", "8f", 0.1375, 0.0453, 0.456], ["O", "8f", 0.1675, 0.0424, 0.7209], ["O", "8f", 0.2262, 0.3183, 0.6986]], "relaxed_in": "r²SCAN", "starting_structure": "a measured one from the Crystallography Open Database"}, "values": {"sites": {"Eu": {"isomer_shift_mm_per_s": 1.5, "quadrupole_coupling_mm_per_s": null}}}, "ground_state": {"method": "r²SCAN", "program": "dft", "energy_above_hull_meV_per_atom": 0, "magnetic_order": "ferromagnetic", "kind_of_order_is_decided_in_this_method": false}, "notes_on_the_results": {"notes": ["At Eu the calculation gives a quadrupole coupling eQVzz of −6.32 mm/s, from Vzz = −5.03 at 79° to its shortest bond (to O) and η = 0.26, with Vzz in 10²¹ V/m².", "No quadrupole coupling is given as a value, since the f shell isn't half full, and this calculation can't be relied on for which of its orbitals are filled.", "No hyperfine field is given, since in our tests at Eu and Gd its contact part was 3 to 8 times the whole measured field.", "The remaining notes are on the crystal's structure and ground state.", "Its Eu has a moment of about 6 μB, which marks it as trivalent, or nearly so. The real trivalent ion has no moment in its ground state, since its orbital moment, which is left out here, cancels its spin. r²SCAN also puts its one empty majority-spin 4f level at or just above the Fermi level, which closes any real gap or makes it far too narrow.", "The magnetic order is undecided, since the lowest states are too close to rank with confidence."]}, "run_times": {"this_property": ["r²SCAN single point with electric field gradients (34 atoms, 96 k-points, spin-polarised): 2.9 min on 16 vCPUs (AMD EPYC)."]}}